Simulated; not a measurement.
{"formula": "Ge2IrTe2Se2", "space_group": "C2/m", "property": "one free layer's structure and bands, and the energy to peel it off the crystal", "method": {"name": "r²SCAN+rVV10", "program": "dft", "known_error": "In our tests its exfoliation energies lay within the wide scatter of measurements for three crystals and 35% under the one measurement for a fourth, and of gapless layers only graphene has been compared, whose work function it put 0.3 eV too low."}, "notes": ["Energies are for each Å² that the layer has in the crystal.", "The layer's values leave out spin–orbit coupling.", "The shortest contact between the crystal's layers is Se–Se.", "The layer was relaxed with about 14 Å of vacuum between its images, keeping its symmetry, and wasn't tested for distortions or unstable vibrations. Its cell is converged to about 0.3% by its stress, with any steps made between relaxations in fixed cells.", "The space group and the ground state are the bulk crystal's, as are the sizes of the errors in the later notes, though their warnings about the method hold for the layer too."], "values": {"exfoliation_energy_meV_per_Å2": 30.7, "exfoliation_energy_meV_per_atom": 95, "layer_band_gap_eV": 0.0, "layer_states_at_fermi_level_per_eV_per_atom": 0.64, "layer_work_function_eV": 5.7, "layer_magnetic_order": "none", "layer_thickness_between_outermost_nuclei_Å": 6.25, "layer_strain_when_freed_percent": {"least": -1.6, "greatest": -1.4}, "layer_spacing_in_the_crystal_Å": 7.77, "shortest_contact_between_layers_Å": 3.38}, "structure": {"free_layer": {"layer_group_in_its_standard_setting": "c2/m11", "cell": {"a": 3.757, "b": 5.928, "gamma": 108.47}, "columns": ["element", "x", "y", "height_Å"], "atoms": [["Ge", 0.1692, 0.3384, -1.55], ["Ge", 0.8308, 0.6616, 1.55], ["Ir", 0.0, 0.0, 0.0], ["Te", 0.4076, 0.8152, -1.537], ["Te", 0.5924, 0.1848, 1.537], ["Se", 0.6817, 0.3634, -3.126], ["Se", 0.3183, 0.6365, 3.126]], "relaxed_in": "r²SCAN+rVV10"}, "bulk_crystal": {"cell": {"a": 11.405, "b": 3.82, "c": 8.649, "beta": 116.01}, "sites": [["Ge", "4i", 0.2342, 0, 0.1939], ["Ir", "2a", 0, 0, 0], ["Te", "4i", 0.4676, 0, 0.1879], ["Se", "4i", 0.1863, 0, 0.6056]], "relaxed_in": "r²SCAN+rVV10", "starting_structure": "a calculated one from the Alexandria database"}}, "ground_state": {"method": "r²SCAN+rVV10", "program": "dft", "energy_above_hull_meV_per_atom": 99, "magnetic_order": "none"}, "run_times": {"this_property": ["r²SCAN+rVV10 single point, 10 runs (7 atoms): from 13 s (135 k-points, cell with vacuum) to 39 s (1,215 k-points) on 16 vCPUs (Intel Xeon), summing to 4.7 min.", "r²SCAN+rVV10 relaxation in a fixed cell, 5 runs (7 atoms, 135 k-points, cell with vacuum): from 16 s (5 steps) to 28 s (6 steps) on 16 vCPUs (Intel Xeon), summing to 1.9 min.", "r²SCAN+rVV10 single point with band energies (7 atoms, 225 k-points, bands at 169 k-points, cell with vacuum): 20 s on 16 vCPUs (Intel Xeon).", "Together these used 1.8 vCPU-hours."]}}